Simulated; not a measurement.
{"formula": "Sr2Mg3Rh2", "space_group": "C2/m", "property": "relaxed structure and formation energy", "method": {"name": "r²SCAN", "program": "dft", "known_error": "On alloys and other crystals with few anions or none in our tests, it missed measured formation enthalpies by 0.05 eV per atom and volumes by 1.5% on average. Its competing phases and elements may have used any of our builds. Put on one zero, their energies agreed within 0.13 meV per atom in nine of ten, but about one magnetic run in fifty ended in another state."}, "notes": ["A learned potential took the relaxation's first steps, and DFT finished it. No distortion of lower symmetry was looked for, except any that an order of spins or orbitals brings, so the crystal may be unstable against one.", "The hull is built from a list of measured and predicted phases of these elements, in the same method. Most of those were relaxed by a learned potential and then loosely by DFT, which in a few left the potential's cell as it was.", "In our tests the cohesive energies of 22 transition metals missed by 0.4 eV per atom on average, and a compound carries its elements' errors in proportion.", "The states at the Fermi level are averaged over about 0.1 eV.", "A label such as Mg1 counts that element's sites, in the structure's order.", "The formation energy is relative to fcc Sr (ferromagnetic in r²SCAN, unlike the real metal; the moments lower that metal by about 8 meV per Sr atom), hcp Mg and fcc Rh.", "Our list of phases has no other structure of this formula, so none was compared."], "values": {"formation_energy_eV_per_atom": -0.318, "energy_above_hull_meV_per_atom": 22, "cohesive_energy_eV_per_atom": 3.12, "band_gap_eV": 0.0, "states_at_fermi_level_per_eV_per_atom": 0.51, "unenhanced_sommerfeld_coefficient_mJ_per_K2_per_mol_of_atoms": 1.21, "density_g_per_cm3": 4.48, "volume_Å3_per_atom": 24.05, "magnetic_order": "none", "dimensions_of_bonding": 3, "is_polar": false, "nearest_neighbours_Å": {"Mg–Rh": 2.7, "Sr–Rh": 3.11}, "neighbours": {"Sr": "4 Rh (1 at 3.11, 1 at 3.29 and 2 at 3.30 Å), 8 Mg at 3.40 to 3.64 Å and 2 Sr at 3.85 Å", "Mg1": "4 Rh at 2.70 Å, 2 Mg at 2.99 Å and 6 Sr (4 at 3.52 and 2 at 3.61 Å) [icosahedron]", "Mg2": "3 Rh (2 at 2.74 and 1 at 2.79 Å), 3 Mg (2 at 2.92 and 1 at 2.99 Å) and 5 Sr (1 at 3.40, 2 at 3.54 and 2 at 3.64 Å)", "Rh": "5 Mg (2 at 2.70, 2 at 2.74 and 1 at 2.79 Å), 4 Sr (1 at 3.11, 1 at 3.29 and 2 at 3.30 Å) and 1 Rh at 3.22 Å"}, "lowest_mixture_of_other_formulas": [{"formula": "Mg2Rh", "space_group": "I4/mmm", "share_of_atoms": 0.429, "formation_energy_eV_per_atom": -0.429, "structure_is_from": "the Materials Project"}, {"formula": "Sr6Rh", "space_group": "Pnma", "share_of_atoms": 0.333, "formation_energy_eV_per_atom": -0.149, "structure_is_from": "Alexandria"}, {"formula": "Mg3Rh2", "space_group": "I4/mmm", "share_of_atoms": 0.238, "formation_energy_eV_per_atom": -0.446, "structure_is_by_analogy": true}], "energy_above_that_mixture_meV_per_atom": 22}, "structure": {"cell": {"a": 11.204, "b": 4.334, "c": 7.765, "beta": 116.74}, "sites": [["Sr", "4i", 0.3608, 0, 0.2184], ["Mg", "2a", 0, 0, 0], ["Mg", "4i", 0.1527, 0, 0.4295], ["Rh", "4i", 0.3666, 0, 0.798]], "relaxed_in": "r²SCAN", "before_relaxation": {"source": "a calculated one from the Alexandria database", "space_group": "C2/m", "cell": {"a": 11.203, "b": 4.344, "c": 7.8, "beta": 116.31}, "sites": [["Sr", "4i", 0.3602, 0, 0.2179], ["Mg", "2a", 0, 0, 0], ["Mg", "4i", 0.151, 0, 0.4306], ["Rh", "4i", 0.3636, 0, 0.7957]]}}, "notes_on_the_results": {"notes": ["The relaxed crystal is itself among the listed phases, one from Alexandria.", "No lower state came from starting with parallel or opposed spins."]}, "run_times": {"relaxation_and_ground_state": ["The learned potential PET-MAD, first guess at the structure, which DFT may not use (7 atoms): 14 s on 4 vCPUs (AMD EPYC).", "r²SCAN single point, 8 runs (7 atoms): from 9 s (192 k-points, light settings) to 20 s (192 k-points, spin-polarised, light settings) on 4 vCPUs (AMD EPYC), summing to 1.9 min.", "r²SCAN single point, 5 runs: from 7 s (7 atoms, 525 k-points) to 16 s (14 atoms, 120 k-points, spin-polarised, light settings) on 16 vCPUs (AMD EPYC), summing to 57 s.", "r²SCAN relaxation (7 atoms, 240 k-points, 5 steps): 10 s on 16 vCPUs (AMD EPYC).", "r²SCAN single point with band energies (7 atoms, 288 k-points, bands at 378 k-points): 11 s on 16 vCPUs (AMD EPYC).", "Together these used 29 vCPU-minutes."]}}